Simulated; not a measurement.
{"formula": "RbNaNiP2", "space_group": "Cmcm", "property": "spin–orbit splittings at the band edges", "method": {"name": "r²SCAN with spin–orbit coupling", "program": "dft", "known_error": "In our tests on 11 semiconductors with no atom heavier than tellurium, r²SCAN's split-off energies were typically 5% under the measured ones (in Carrier and Wei, arXiv:cond-mat/0403409), while its gaps are usually too narrow, and its spin splittings have had only one test against measurement (Sakano et al., arXiv:1205.3005)."}, "notes": ["The bands, and so the gap, were made self-consistent with spin–orbit coupling, with no atom moved.", "The crystal has an inversion, which with time reversal keeps every level twofold, so no band's spins are split.", "Coordinates of k are in the reciprocal axes of the conventional cell."], "values": {"r²SCAN_gap_without_the_coupling_eV": 0.79, "r²SCAN_gap_with_the_coupling_eV": 0.79, "valence_top_at": "zone-boundary point k = (0, 1, 0)", "conduction_bottom_at": "zone-boundary point k = (0.5, 0.5, 0)", "valence_spin_splitting_meV": 0, "valence_spin_splitting_coefficient_α_eV_Å": 0, "conduction_spin_splitting_meV": 0, "conduction_spin_splitting_coefficient_α_eV_Å": 0}, "structure": {"cell": {"a": 6.559, "b": 12.188, "c": 5.545}, "sites": [["Rb", "4c", 0, 0.396, 0.25], ["Na", "4c", 0, 0.7908, 0.25], ["Ni", "4a", 0, 0, 0], ["P", "8g", 0.1658, 0.1124, 0.25]], "relaxed_in": "r²SCAN", "starting_structure": "a calculated one, made by putting other elements into a structure from the Materials Project or the Crystallography Open Database and relaxing it with the learned potential PET-OMat"}, "ground_state": {"method": "r²SCAN", "program": "dft", "energy_above_hull_meV_per_atom": 0, "magnetic_order": "none"}, "notes_on_the_results": {"notes": ["Without the coupling, neither edge is a threefold level that lies clear of the other bands, so no split-off energy is given.", "The remaining notes are on the crystal's structure and ground state.", "At its size, the gap in r²SCAN is typically 20 to 40% too narrow, by our tests, and can be under half the real one."]}, "run_times": {"this_property": ["r²SCAN+SOC single point with band energies (10 atoms, 80 k-points, with a search for the band edges over many further k-points): 6 s on 16 vCPUs (AMD EPYC)."]}}